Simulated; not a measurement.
{"series": "CH3CNHCH3*, on the clean faces of conductors", "what_changes": "the face", "about": "These values are gathered from the members' own records, and the series may have further members that aren't given here. A pair of members is compared in the methods that have both. The methods disagree on it if two put it in opposite orders, each by more than any stated margin, and it's otherwise too close to tell if one is within that margin. Signs are counted likewise. A percentage is null where the mean size is within the margin. Agreement between methods doesn't show that they're right.", "quantities": [{"quantity": "the energy of 3 CH4(g) + NH3(g) → CH3CNHCH3* + 4 H2(g), in eV", "methods_and_checks": ["Plane-wave PAW DFT. rev-vdW-DF2 made the structures and vibrations, from starts that learned potentials proposed, and r²SCAN+rVV10, optB88-vdW and RPBE are single points on those structures. optB88-vdW is close kin to rev-vdW-DF2, so their agreement shows little, and RPBE has no dispersion, so it binds large fragments too weakly. A star marks what is adsorbed. Each fragment is alone in its cell on a clean face, where a film that grows is crowded and rough. Energies are electronic, with no zero-point energy unless they say so. Against 9 binding energies of H, O and small molecules on Ru, Rh and Ir, derived from measurements, the mean absolute error was 0.33 eV (29% of the mean size) in rev-vdW-DF2, 0.49 (43%) in r²SCAN+rVV10, 0.33 (29%) in optB88-vdW and 0.29 (25%) in RPBE. In rev-vdW-DF2, all of them were too strong. RPBE's error is mostly that of NH₃ and two alkanes, which it binds too weakly or not at all. In rev-vdW-DF2, 7 differences between them of over 0.2 eV (0.61 on average) were 25% off, and 100% had the right sign. So rev-vdW-DF2 missed our pass mark (0.2 eV and 25%, with differences under 50% off and 85% right in sign). Trends between faces are barely tested. No measured case had a halogen, a precursor or a large ligand, or was on Mo or a compound."], "members": [{"member": "CoSi₂(110)", "rev-vdW-DF2": 2.18, "r²SCAN+rVV10": 2.39, "optB88-vdW": 2.17, "RPBE": 3.6}, {"member": "Ir(111)", "rev-vdW-DF2": 1.28, "r²SCAN+rVV10": 1.39, "optB88-vdW": 1.32, "RPBE": 2.97}, {"member": "NiSi(111)", "rev-vdW-DF2": 1.62, "r²SCAN+rVV10": 1.75, "optB88-vdW": 1.61, "RPBE": 3.12}, {"member": "Rh(111)", "rev-vdW-DF2": 1.63, "r²SCAN+rVV10": 1.78, "optB88-vdW": 1.64, "RPBE": 3.31}, {"member": "Ru(0001)", "rev-vdW-DF2": 1.61, "r²SCAN+rVV10": 1.82, "optB88-vdW": 1.63, "RPBE": 3.27}, {"member": "Ru(10-15)", "rev-vdW-DF2": 1.43, "r²SCAN+rVV10": 1.64, "optB88-vdW": 1.43, "RPBE": 2.83}, {"member": "δ-Ni₂Si(100)", "rev-vdW-DF2": 2.2, "r²SCAN+rVV10": 2.45, "optB88-vdW": 2.16, "RPBE": 3.45}], "agreement": {"margin": 0.05, "all methods but RPBE": {"on_each_member's_sign": {"agree": 7, "disagree": 0}, "on_each_pair's_order": {"agree": 17, "disagree": 0, "too_close_to_tell": 4}}, "all methods": {"on_each_member's_sign": {"agree": 7, "disagree": 0}, "on_each_pair's_order": {"agree": 16, "disagree": 2, "too_close_to_tell": 3}}, "r²SCAN+rVV10 against rev-vdW-DF2": {"on_each_member's_sign": {"agree": 7, "disagree": 0}, "on_each_pair's_order": {"agree": 17, "disagree": 0, "too_close_to_tell": 4}, "mean_difference": 0.181, "mean_absolute_difference_as_percent_of_the_mean_size": 10.6, "mean_absolute_difference_in_changes_between_members_as_percent_of_their_mean_size": 15.0}, "optB88-vdW against rev-vdW-DF2": {"on_each_member's_sign": {"agree": 7, "disagree": 0}, "on_each_pair's_order": {"agree": 17, "disagree": 0, "too_close_to_tell": 4}, "mean_difference": 0.00143, "mean_absolute_difference_as_percent_of_the_mean_size": 1.1, "mean_absolute_difference_in_changes_between_members_as_percent_of_their_mean_size": 7.5}, "RPBE against rev-vdW-DF2": {"on_each_member's_sign": {"agree": 7, "disagree": 0}, "on_each_pair's_order": {"agree": 16, "disagree": 1, "too_close_to_tell": 4}, "mean_difference": 1.51, "mean_absolute_difference_as_percent_of_the_mean_size": 88.7, "mean_absolute_difference_in_changes_between_members_as_percent_of_their_mean_size": 49.5}}}]}